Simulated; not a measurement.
{"compound": "Ga2(NHtBu)2H4", "formula": "C8H24Ga2N2", "g_per_mol": 287.7, "ligands_with_charges_guessed_from_their_bond_lengths": {"NHtBu": "CC(C)(C)[NH-], bound by 1 N to 2 metal atoms", "H": "[H-], bound by 1 H"}, "crystal": "The start is a measured structure (at 150 K, Marchant et al., 2005, doi:10.1039/b508057f; COD 7000102). As it's used here, it's in Pccn and is made of molecules, with 4 C8H24Ga2N2 in a primitive cell.", "method": "Plane-wave PAW DFT in VASP 6.6.1, at 520 eV, without spin–orbit coupling. rev-vdW-DF2 relaxed the crystal, with its cell and in its starting symmetry unless a mode at Γ proved clearly unstable, and the free molecule. r²SCAN-D4, r²SCAN+rVV10 and, in all but the dearest crystals, PBE0-D4 are single points on those structures. The compound is taken to stay this crystal and to evaporate whole: melting, other crystal forms, the loss of a ligand and decomposition weren't calculated, so a value doesn't show that it can be sublimed. Each molecule is in a cube that keeps it over 9 Å from its images, with a dipole correction. The crystal's k-mesh is 2×2×1 for its energies, in a primitive cell of 7.9×10.0×17.0 Å, and repeats over at least 10.5 Å for its relaxation. PBE0's exact exchange is cut off at 7 Å in both phases. No other size of molecule was tried in the vapour. Its vibrations weren't calculated, so it has no vapour pressure, and the crystal's stability is untested.", "known_errors": ["In a check against measurements, rev-vdW-DF2 met our marks for enthalpies and temperatures, but missed our mark for changes between like compounds. They're mostly halides, carbonyls, cyclopentadienyls and β-diketonates, with no amide or alkoxide. Some vibrations, single points and gases' shapes were redone after its first scores.", "On 69 measured crystals the enthalpy's mean error was 13% in rev-vdW-DF2, 13% in r²SCAN-D4, 19% in r²SCAN+rVV10 and 11% in PBE0-D4, with biases of +8%, +3%, +17% and +3%. Part of that is the measurements', as two of one compound differ by 13% on average, in the 39 that have several. In rev-vdW-DF2 the change between 92 like pairs was off by 14 kJ/mol (81% of its mean size), with the right sign in 40 of the 53 changes of 10 kJ/mol or more.", "On 29, the kelvins at which a measured pressure is reached were off by 8%, 12%, 8% and 12%, in that order of methods, and the pressures by a mean 1.0, 1.6, 1.0 and 1.7 powers of ten. For the 16 metal-organics, hypothetical packings included, log10 of the calculated pressure over the measured one averaged +1.2, +1.9, +0.1 and +2.4, and 9 M(acac)3's entropies of sublimation were 12 to 20% too high, which r²SCAN+rVV10's high enthalpies offset.", "Hypothetical packings were off by 24% in 25 enthalpies and 15% in 6 temperatures, in rev-vdW-DF2. The worst temperature, ZrBr4's, was off by -44%.", "A second DFT program, our DFT code, repeated 44 early crystals' static energies on the same structures. It differed by a mean 1.5% in r²SCAN+rVV10, but was always lower in rev-vdW-DF2: by 4 to 7% for compounds with carbon, and by up to 18% for halides.", "In small crystals, 680 eV (six tested) or finer grids (five) moved the static energies by 0.6% at most. Another 3 Å on the least vacuum and the mesh's least repeat (eleven) moved them by up to 0.3%, or 2% in SbI3. A larger cell for the vibrations moved six crystals' entropies by up to 1.6%, and their lowest optical modes by up to 7%, but in 39 whose first cell had forces of over 0.04 eV/Å it moved the entropy by up to 6%, and in 17 of those a low mode by 10 to 58%. ", "For a random 30 early molecules of over 35 atoms, a longer search of the gas's shapes, from another seed, gained at most 0.6 kJ/mol (0.3% of the static energy). "], "spin": {"net_unpaired_electrons": "0", "about": "No other spin of the crystal's own molecule was calculated. The monomer's spin was chosen separately."}, "sublimation": [{"change": "Ga2(NHtBu)2H4, crystal → Ga2(NHtBu)2H4, gas", "static_energy_kJ_per_mol": {"rev-vdW-DF2": 95.3, "r²SCAN-D4": 88.5, "r²SCAN+rVV10": 94.6, "PBE0-D4": 95.2, "range": "6.8 kJ/mol, 7% of their mean size"}, "enthalpy_at_298_K_kJ_per_mol_guessed_as_2RT_less": {"rev-vdW-DF2": 90.3, "r²SCAN-D4": 83.5, "r²SCAN+rVV10": 89.6, "PBE0-D4": 90.2, "range": "6.8 kJ/mol, 8% of their mean size"}}, {"change": "1/2 Ga2(NHtBu)2H4, crystal → GaC4H12N (the monomer), gas", "static_energy_kJ_per_mol": {"rev-vdW-DF2": 138.1, "r²SCAN-D4": 146.0, "r²SCAN+rVV10": 151.2, "PBE0-D4": 150.1, "range": "13.1 kJ/mol, 9% of their mean size"}, "enthalpy_at_298_K_kJ_per_mol_guessed_as_2RT_less": {"rev-vdW-DF2": 133.2, "r²SCAN-D4": 141.0, "r²SCAN+rVV10": 146.2, "PBE0-D4": 145.2, "range": "13.0 kJ/mol, 9% of their mean size"}}], "parts_of_the_first_static_energy_kJ_per_mol": {"parting_the_rigid_molecules_in_rev-vdW-DF2": 97.3, "their_relaxing_in_the_gas_in_rev-vdW-DF2": -2.1, "the_D4_term_of_r²SCAN-D4": 55.0, "the_D4_term_of_PBE0-D4": 89.0}, "in_rev-vdW-DF2": {"mean_bonds_Å": {"measured": {"Ga–N": 1.991}, "relaxed_crystal": {"Ga–N": 2.019}, "gas": {"Ga–N": 2.033}}, "crystal": {"density_g_per_cm3": 1.425, "short_contacts_between_molecules_Å": {"H···H": 1.98, "C···C": 3.45, "C···H": 3.0, "Ga···C": 4.25}, "space_group": "Pccn", "hall_symbol": "-P 2ab 2ac", "cell_Å_and_degrees": [10.002, 16.957, 7.908, 90.0, 90.0, 90.0], "fractional_sites": "Ga 0.0850 0.0415 0.6218; N 0.0387 0.0524 0.3743; C 0.9716 0.1196 0.1115; C 0.8700 0.1604 0.3875; C 0.1111 0.1897 0.3281; C 0.9971 0.1304 0.3013; H 0.9412 0.1757 0.0526; H 0.8914 0.0762 0.0890; H 0.0625 0.0988 0.0465; H 0.7843 0.1214 0.3627; H 0.8459 0.2193 0.3375; H 0.8832 0.1656 0.5255; H 0.1310 0.1987 0.4641; H 0.0853 0.2475 0.2732; H 0.2040 0.1687 0.2681; H 0.1220 0.0353 0.3065; H 0.0264 0.1106 0.7299; H 0.2357 0.0160 0.6383"}, "gas": {"Ga2(NHtBu)2H4": {"search": "The learned potential OrbMol-v2 relaxed 16 shaken starts, with any groups turned, and no other isomer tried. DFT relaxed the shape that it has in the crystal's start, and the potential's lowest. They ended within 0.3 kJ/mol.", "ligand_atoms_at_bonding_distance": "Ga has 2 H and 2 N (×2)", "dipole_D": 0.0, "structure_Å": "Ga 0.100 0.500 1.392; Ga -0.100 -0.500 -1.392; N -1.301 -0.426 0.246; N 1.301 0.426 -0.247; C -3.030 -2.069 -0.377; C -1.099 -2.759 1.069; C -2.860 -1.222 1.982; C 3.030 2.069 0.377; C 1.099 2.759 -1.069; C 2.860 1.222 -1.982; C -2.066 -1.621 0.731; C 2.066 1.621 -0.731; H -3.632 -2.930 -0.048; H -2.475 -2.366 -1.281; H -3.723 -1.255 -0.648; H -0.520 -3.062 0.186; H -1.667 -3.633 1.424; H -0.399 -2.460 1.863; H -2.182 -0.905 2.790; H -3.459 -2.069 2.353; H -3.549 -0.390 1.762; H 3.632 2.930 0.048; H 2.475 2.366 1.281; H 3.723 1.255 0.648; H 0.520 3.062 -0.186; H 1.667 3.633 -1.424; H 0.399 2.460 -1.863; H 2.182 0.905 -2.790; H 3.459 2.069 -2.353; H 3.549 0.390 -1.762; H -2.003 0.296 0.038; H 2.003 -0.296 -0.038; H 0.689 -0.453 2.482; H -0.389 1.953 1.696; H -0.689 0.453 -2.482; H 0.389 -1.953 -1.696"}, "GaC4H12N (the monomer)": {"search": "The learned potential OrbMol-v2 relaxed 32 shaken starts, with its groups turned and its ligands swung about the metal. DFT relaxed the shape that it has in the crystal's start, and the potential's lowest. They ended within 0.3 kJ/mol.", "net_unpaired_electrons": 0, "ligand_atoms_at_bonding_distance": "Ga has 2 H and 1 N", "dipole_D": 1.18, "structure_Å": "Ga 0.473 -1.357 -0.513; N -0.308 0.289 -0.509; C -1.966 1.598 0.735; C 0.182 0.898 1.819; C 0.206 2.630 0.009; C -0.466 1.338 0.507; H -0.736 0.567 -1.394; H 1.156 -1.890 0.770; H 0.354 -2.072 -1.886; H -2.122 2.402 1.472; H -2.461 0.685 1.100; H -2.455 1.900 -0.205; H -0.283 -0.024 2.202; H 0.063 1.683 2.580; H 1.259 0.709 1.686; H 1.281 2.464 -0.153; H 0.080 3.449 0.735; H -0.238 2.954 -0.947"}}}, "run_times": ["r²SCAN single point on a molecule, to choose its spin, in VASP, 2 runs (18 to 36 atoms): 54 to 56 s each on 16 vCPUs (AMD EPYC, Intel Xeon).", "rev-vdW-DF2 relaxation of a crystal and its cell in VASP (144 atoms): 636 s on 16 vCPUs (Intel Xeon).", "single points on a crystal, up to r²SCAN+rVV10, in VASP (144 atoms): 314 s on 16 vCPUs (AMD EPYC).", "single points on a crystal, up to PBE0, in VASP (144 atoms): 1,525 s on 16 vCPUs (AMD EPYC).", "rev-vdW-DF2 single point on a molecule in its crystal's shape, in VASP (36 atoms): 133 s on 16 vCPUs (AMD EPYC).", "a search of a molecule's shapes, with the learned potential OrbMol-v2, 2 runs (18 to 36 atoms): 33 to 43 s each on 8 vCPUs (Intel Xeon).", "rev-vdW-DF2 relaxation of a molecule in VASP, 4 runs (18 to 36 atoms): 275 to 821 s each on 16 vCPUs (AMD EPYC, Intel Xeon).", "single points on a molecule, up to r²SCAN+rVV10, in VASP, 2 runs (18 to 36 atoms): 161 to 230 s each on 16 vCPUs (AMD EPYC).", "single points on a molecule, up to PBE0, in VASP, 2 runs (18 to 36 atoms): 73 to 123 s each on 16 vCPUs (AMD EPYC, Intel Xeon)."]}